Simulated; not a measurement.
{"formula": "Mg4CdS5", "space_group": "P3m1", "property": "refractive index and optical absorption", "method": {"name": "r²SCAN by independent particles, moved to HSE06's gap, without excitons, local fields, phonons or spin–orbit coupling", "program": "dft", "known_error": "In our tests on 54 crystals with direct gaps over 1.2 eV, it missed the refractive index measured below the gap by 3% on average, while Abbe numbers were about a quarter too high, and absorption near the edge was often only half the measured."}, "notes": ["The onsets share the error of HSE06's gap. In our tests on 150 semiconductors to which it gave 1 to 4 eV, HSE06 missed the measured gap by 0.3 eV on average, and was up to about 1 eV too narrow in ionic ones.", "The remaining notes are on the crystal's structure and ground state.", "The gap in r²SCAN is typically 20 to 30% too narrow, by our tests."], "values": {"refractive_index_at_long_wavelengths": 2.02, "electronic_permittivity": 4.09, "refractive_index_at_589_nm": 2.09, "refractive_index_at_589_nm_by_polarisation": {"across c": 2.08, "along c": 2.1}, "birefringence_at_long_wavelengths": 0.017, "birefringence_at_589_nm": 0.018, "abbe_number": 20, "onset_of_direct_absorption_at_1_per_μm_eV": 3.26, "onset_above_band_gap_eV": 0.04, "onset_of_direct_absorption_at_10_per_μm_eV": 5.08, "direct_absorption_at_589_nm_per_μm": 0, "efficiency_of_an_ideal_solar_cell_0.5_μm_thick_by_direct_absorption_percent": 2.2}, "structure": {"cell": {"a": 4.055, "c": 32.625}, "sites": [["Mg", "1a", 0, 0, 0], ["Mg", "1a", 0, 0, 0.1967], ["Mg", "1a", 0, 0, 0.3936], ["Mg", "1a", 0, 0, 0.5906], ["Mg", "1a", 0, 0, 0.7954], ["Mg", "1b", "1/3", "2/3", 0.0983], ["Mg", "1b", "1/3", "2/3", 0.2952], ["Mg", "1b", "1/3", "2/3", 0.4921], ["Cd", "1b", "1/3", "2/3", 0.6917], ["Cd", "1b", "1/3", "2/3", 0.8963], ["S", "1a", 0, 0, 0.1215], ["S", "1a", 0, 0, 0.3184], ["S", "1a", 0, 0, 0.5153], ["S", "1a", 0, 0, 0.72], ["S", "1a", 0, 0, 0.9246], ["S", "1b", "1/3", "2/3", 0.023], ["S", "1b", "1/3", "2/3", 0.2199], ["S", "1b", "1/3", "2/3", 0.4169], ["S", "1b", "1/3", "2/3", 0.6135], ["S", "1b", "1/3", "2/3", 0.8181]], "relaxed_in": "r²SCAN", "starting_structure": "a calculated one from the Alexandria database"}, "ground_state": {"method": "r²SCAN", "program": "dft", "energy_above_hull_meV_per_atom": 21, "magnetic_order": "none"}, "notes_on_the_results": {"notes": ["Every transition is moved up by 0.52 eV, which makes the least direct gap 3.22 eV, as in HSE06. That is also its band gap.", "The transition across r²SCAN's least direct gap, at Γ, is allowed: its Kane energy 2|p|²/m is 2.30 eV, as a mean over polarisations (3.5 across c and 0.00 along c). That is summed over the 2 transitions within about 0.03 eV of the lowest.", "Some polarisation reaches 1 per μm at 3.23 eV, and at 3.70 eV all of them do, a spread of 0.47 eV. By axis, it is first reached at 3.23 eV across c and 3.70 eV along c.", "Up to 10 eV, the mean ε₂, smoothed, has peaks of 9.1 at 7.1 eV and 7.4 at 9.2 eV."]}, "run_times": {"this_property": ["HSE06 single point with band energies (20 atoms, 36 k-points, bands at 1 k-point): 1.8 min on 16 vCPUs (AMD EPYC).", "r²SCAN single point with independent-particle optics, 2 runs (20 atoms, 49 k-points): 24 s (1 k-point for the optics, 39 empty bands) and 10 min (86 empty bands) on 4 vCPUs (AMD EPYC).", "Together these used 70 vCPU-minutes."]}}